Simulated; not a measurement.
{"formula": "Li2IBr·2H2O", "space_group": "Pmm2", "property": "effective masses", "method": {"name": "r²SCAN+rVV10 without spin–orbit coupling or phonons, as the bare bands' conductivity masses, averaged over each edge's carriers at 300 K", "program": "The DFT code and BoltzTraP2 26.3.1", "known_error": "In our tests against HSE06 with spin–orbit coupling, r²SCAN's mean masses were 8% off for the electrons of 12 semiconductors and 13% off for the holes of nine, which were mostly too light."}, "notes": ["The layers lie in the ab plane.", "A carrier's mass is the harmonic mean over directions.", "The distance to the next band is the least at one k-point, among the states within 0.1 eV of the edge.", "Spin–orbit coupling on its heavy atoms can change the masses markedly.", "The remaining notes are on the crystal's structure and ground state.", "The gap in r²SCAN+rVV10 is typically 20 to 30% too narrow, by our tests.", "With spin–orbit coupling a gap in r²SCAN+rVV10 is usually too narrow, so it needn't be nearer the real one than the gap without."], "values": {"electron_mass_mₑ": 0.39, "electron_masses_by_direction_mₑ": {"along c": 0.34, "along b": 0.37, "along a": 0.49}, "electron_mass_within_layers_mₑ": 0.42, "electron_density_of_states_mass_mₑ": 0.39, "effective_density_of_conduction_states_at_300_K_per_cm3": 6.1e+18, "conduction_bottom_at": "Γ", "distance_to_the_next_conduction_band_eV": 0.33, "hole_mass_mₑ": 0.93, "hole_masses_by_direction_mₑ": {"along a": 0.36, "along c": 3.1, "along b": 8.3}, "hole_mass_within_layers_mₑ": 0.69, "hole_density_of_states_mass_mₑ": 2.0, "effective_density_of_valence_states_at_300_K_per_cm3": 7.2e+19, "valence_top_at": "Γ", "distance_to_the_next_valence_band_eV": 0.03}, "structure": {"cell": {"a": 4.172, "b": 6.121, "c": 5.425}, "sites": [["Li", "2g", 0, 0.2585, 0], ["O", "1a", 0, 0, 0.2309], ["O", "1b", 0, 0.5, 0.7418], ["H", "2e", 0.1828, 0, 0.3443], ["H", "2f", 0.1831, 0.5, 0.6299], ["I", "1c", 0.5, 0, 0.735], ["Br", "1d", 0.5, 0.5, 0.2342]], "relaxed_in": "r²SCAN+rVV10", "starting_structure": "a calculated one from the Open Quantum Materials Database"}, "ground_state": {"method": "r²SCAN+rVV10", "program": "dft", "energy_above_hull_meV_per_atom": 9, "magnetic_order": "none"}, "run_times": {"this_property": ["r²SCAN+rVV10 single point with band energies (10 atoms, 72 k-points, bands at 81 k-points): 14 s on 4 vCPUs (Intel Xeon).", "r²SCAN+rVV10 single point with band energies, 5 runs (10 atoms, 72 k-points): from 7 s (bands at 249 k-points) to 12 s (bands at 286 k-points) on 16 vCPUs (Intel Xeon), summing to 47 s.", "BoltzTraP2, band interpolation and Boltzmann transport (10 atoms, 5 bands, 751 irreducible k-points): 37 s on 4 vCPUs (Intel Xeon).", "Together these used 16 vCPU-minutes."]}}